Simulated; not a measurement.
{"material": "amorphous Ge₂₆Te₆₇Se₇", "nominal_atomic_percent": {"Ge": 26.0, "Se": 7.0, "Te": 67.0}, "how_its_cells_were_made": "A learned potential (a NEP) cooled 6 melts of about 100 atoms (starting temperature 1200 K) at 0.7 K/ps, under 0.3 GPa, and another, PET-MAD, annealed them. VASP, in r²SCAN+rVV10 without spin, then relaxed each glass's atoms and volume at 0 K. The melts were cooled under a load, which was chosen to bring six trial glasses near their measured densities. So fast a quench leaves more disorder than a real glass has, and the composition may really crystallise or unmix.", "cells": 6, "density": {"method": "The volume that VASP's r²SCAN+rVV10 gave after the learned potential's quench.", "known_error": "It was about 4% under the measured density in 32 chalcogenide glasses and films.", "g_per_cm3": 5.36}, "thermal_conductivity": {"method": "Calculated by the harmonic theory of Allen and Feldman, in r²SCAN+rVV10 without spin, by our plane-wave PAW DFT code. That relaxed each cell's atoms again at its volume, to 0.003 eV/Å, and found its force constants by perturbation theory, at 300 eV and Γ. They were interpolated to 4×4×4 wavevectors, with the long-ranged forces of the Born charges. Those forces are left out in cells 1, 2 and 6, where the filled and empty levels at that k-point, which may be a defect's, lie within 0.5 eV, and the levels there are smeared by 0.05 eV. A mode's diffusivity sums its couplings to the others by the heat flux, and we gave that sum's delta function a Gaussian's standard deviation of 0.28 to 0.29 meV, which is four spacings of the lower half of the modes. The modes have Bose–Einstein statistics, and the structure is frozen at every temperature. Anharmonicity, the long free paths of sound waves, any electrons' heat and a film's interfaces are left out.", "known_error": "It usually reads low, and it failed its check on changes. For about 35 chalcogenide glasses and films at room temperature, it gave a median of about 0.75 of the measured value, and 0.6 to 1.15 for eight in ten. Most bulk selenides read about 0.7, as did Ge₂Sb₂Te₅, the best-measured film, while one laboratory's films and two Te-rich glasses mostly read high. It followed the changes among bulk Ge–Ga–Se glasses, but among like tellurides it did worse than assuming none. Other temperatures are unchecked, and many such glasses soften or crystallise below 600 K.", "numerical_tests": "In tests on about ten chalcogenide cells, another k-point moved the value at 300 K by up to 4%, and the recommended 500 eV by about 1% at most. Leaving out the Born charges' forces lowered it by 2 to 6%. VASP's force constants, with our own sum, gave 7% more in one cell. Twice the atoms moved GeSe₂'s by −1 ± 3%.", "at_300_k_w_per_m_k": 0.127, "its_standard_error_over_the_cells": 0.001, "by_cell_at_300_k_w_per_m_k": {"1": 0.125, "2": 0.128, "3": 0.125, "4": 0.132, "5": 0.13, "6": 0.123}, "thermal_diffusivity_at_300_k_mm2_per_s": 0.108, "by_temperature_w_per_m_k": {"100 K": 0.12, "150 K": 0.124, "200 K": 0.126, "250 K": 0.127, "300 K": 0.127, "400 K": 0.128, "500 K": 0.128, "600 K": 0.128}}, "minimum_thermal_conductivity": {"method": "Cahill and Pohl's formula, for comparison, with the speeds of sound from Voigt's averages of VASP's r²SCAN+rVV10 elastic constants. For those a learned potential proposed how the ions follow a strain.", "known_error": "It reads high. For about 35 chalcogenides, the value at 300 K was a median 1.3 times the measured one, and 1.1 to 2.1 for eight in ten. Such cells' Young's moduli average about 14% under the measured ones, so the speeds are probably a little low.", "longitudinal_and_transverse_speeds_km_per_s": [2.22, 1.19], "at_300_k_w_per_m_k": 0.24, "at_high_temperature_w_per_m_k": 0.24}, "thermodynamics": {"method": "Our harmonic sums over the same r²SCAN+rVV10 modes of our DFT code, at constant volume.", "known_error": "They weren't checked against measurements. They leave out anharmonicity, expansion, the glass transition and the configurational entropy.", "heat_capacity_j_per_g_k": {"100 K": 0.179, "150 K": 0.202, "200 K": 0.212, "250 K": 0.217, "300 K": 0.22, "400 K": 0.223, "500 K": 0.224, "600 K": 0.225}, "vibrational_entropy_at_300_k_j_per_k_and_mole_of_atoms": 47.2, "zero_point_energy_mev_per_atom": 20.5}, "vibrations": {"method": "Our sums over the same harmonic r²SCAN+rVV10 modes and Allen–Feldman diffusivities of our DFT code, with the cells pooled. A participation ratio is 1 where all atoms share a mode's energy equally.", "known_error": "They weren't checked against measurements. In four cells of various glasses, VASP's wavenumbers agreed within about 5 cm⁻¹ (root mean square). So small a cell describes the lowest band poorly, and overstates a localised mode's participation ratio.", "columns": ["per cent of the modes", "their mean diffusivity in mm²/s", "per cent of the conductivity at 300 K", "their mean participation ratio at Γ", "per cent of the infrared intensity at Γ, by the Born charges of cells 3, 4 and 5"], "by_wavenumber_per_cm": {"0 to 20": [3.3, 0.453, 14.2, 0.34, 0.7], "20 to 40": [11.6, 0.258, 28.5, 0.45, 3.6], "40 to 60": [15.4, 0.172, 25.3, 0.45, 7.5], "60 to 80": [15.5, 0.122, 18.0, 0.44, 9.7], "80 to 100": [10.6, 0.074, 7.4, 0.33, 9.1], "100 to 120": [4.6, 0.031, 1.3, 0.16, 9.7], "120 to 140": [7.0, 0.027, 1.8, 0.16, 9.9], "140 to 160": [6.4, 0.018, 1.0, 0.11, 7.3], "160 to 180": [5.2, 0.011, 0.5, 0.06, 6.1], "180 to 200": [4.0, 0.01, 0.4, 0.07, 7.4], "200 to 220": [6.3, 0.014, 0.8, 0.08, 10.4], "220 to 240": [5.7, 0.014, 0.7, 0.09, 10.1], "240 to 260": [2.5, 0.005, 0.1, 0.05, 4.4], "260 to 280": [1.5, 0.001, 0.0, 0.03, 3.1], "280 to 300": [0.4, 0.0, 0.0, 0.03, 1.0]}}, "dielectric_response": {"method": "Perturbation theory in r²SCAN+rVV10 by our DFT code, on one shifted k-point, with the ions' part from the harmonic modes at Γ. One soft mode can dominate that part in a cell, so these are medians over cells 3, 4 and 5.", "known_error": "These weren't checked against measurements, and defect levels in a quenched cell's gap can inflate them. In 99 chalcogenide cells the electronic constant was a median 6% above that of a method in VASP, and the static one 9%. In cells 3, 4 and 5, the program warned that the k-points may be too few for this response.", "electronic_dielectric_constant": 17.1, "static_dielectric_constant": 28.5, "mean_born_charges_e": {"Ge": 2.09, "Se": -1.68, "Te": -0.66}}, "run_times": ["r²SCAN+rVV10 relaxation, perturbation theory and Allen–Feldman sums in our DFT code, 3 runs (100 atoms): 2,689 to 3,207 s each on 16 vCPUs (AMD EPYC).", "r²SCAN+rVV10 relaxation, perturbation theory with a field and Allen–Feldman sums in our DFT code, 3 runs (100 atoms): 2,608 to 3,160 s each on 16 vCPUs (AMD EPYC)."]}